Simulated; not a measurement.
{"formula": "ZrRu5Al4", "space_group": "P4/mmm", "property": "electric field gradients and quadrupole couplings", "method": {"name": "r²SCAN", "program": "dft", "known_error": "In our tests on 74 crystals, 83 quadrupole couplings of various elements lay typically 10% from the measured ones, and within 25% four times in five, though small ones can be far off."}, "notes": ["The gradients are for atoms at rest. Vzz is the tensor's principal value of largest size. A coupling is the size of eQVzz/h, for the isotope's tabulated quadrupole moment Q (Stone, IAEA, INDC(NDS)-0833, 2021). A site's number counts its element's sites in the structure's order."], "caution": "Some of these results are doubtful; see the notes after them.", "values": {"sites": {"Zr": {"Vzz_1e21_V_per_m2": -1.68, "asymmetry": 0.0, "isotope": "91Zr", "quadrupole_coupling_size_MHz": 7.13, "highest_NQR_line_MHz": 2.14}, "Ru1": {"Vzz_1e21_V_per_m2": -1.98, "asymmetry": 0.0, "isotope": "101Ru", "quadrupole_coupling_size_MHz": 22.1, "highest_NQR_line_MHz": 6.62}, "Ru2": {"Vzz_1e21_V_per_m2": 1.77, "asymmetry": 0.0, "isotope": "101Ru", "quadrupole_coupling_size_MHz": 19.6, "highest_NQR_line_MHz": 5.89}, "Ru3": {"Vzz_1e21_V_per_m2": -1.97, "asymmetry": 0.0, "isotope": "101Ru", "quadrupole_coupling_size_MHz": 22.0, "highest_NQR_line_MHz": 6.59}, "Al1": {"Vzz_1e21_V_per_m2": -0.44, "asymmetry": 0.0, "Vzz_axis": "along c (towards a neighbouring Al)", "isotope": "27Al", "quadrupole_coupling_size_MHz": 1.55, "highest_NQR_line_MHz": 0.466}, "Al2": {"Vzz_1e21_V_per_m2": -0.1, "asymmetry": 0.0, "Vzz_axis": "along c (towards a neighbouring Al)", "isotope": "27Al", "quadrupole_coupling_size_MHz": 0.339, "highest_NQR_line_MHz": 0.102}}}, "structure": {"cell": {"a": 3.065, "c": 15.021}, "sites": [["Zr", "1a", 0, 0, 0], ["Ru", "1d", 0.5, 0.5, 0.5], ["Ru", "2h", 0.5, 0.5, 0.1106], ["Ru", "2h", 0.5, 0.5, 0.3054], ["Al", "2g", 0, 0, 0.2096], ["Al", "2g", 0, 0, 0.4029]], "relaxed_in": "r²SCAN", "starting_structure": "a calculated one from the Alexandria database"}, "ground_state": {"method": "r²SCAN", "program": "dft", "energy_above_hull_meV_per_atom": 45, "magnetic_order": "none"}, "notes_on_the_results": {"notes": ["At Al2, a coarser mesh of k-points changes the gradient by 18%.", "By Löwdin's projections, Al1's p orbital along the axis of Vzz holds 0.75 electrons, and the two across it 0.71 each on average; Al2's p orbital along the axis of Vzz holds 0.71 electrons, and the two across it 0.71 each on average. These counts move charge from anions to cations, so they compare only between sites with like neighbours, and to about 0.03 electron. In our tests an imbalance of under 0.2 electron followed the gradient poorly.", "At Zr, Ru1, Ru2 and Ru3, a coarser mesh of k-points may change the gradient by up to a quarter, or by 0.04 × 10²¹ V/m² where it is small."]}, "run_times": {"this_property": ["r²SCAN single point with electric field gradients (10 atoms, 2,888 k-points): 20 s on 16 vCPUs (Intel Xeon).", "r²SCAN single point with electric field gradients (10 atoms, 1,350 k-points): 30 s on 4 vCPUs (Intel Xeon).", "r²SCAN single point (10 atoms, 676 k-points): 31 s on 4 vCPUs (Intel Xeon).", "Together these used 9.4 vCPU-minutes."]}}